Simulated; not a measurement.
{"formula": "AgVO2(IO3)2", "space_group": "Pccn", "property": "relaxed structure and ground state", "method": {"name": "revPBE+D3", "program": "dft", "in_general": "The crystal is relaxed with density functional theory in a plane-wave PAW code, using revPBE+D3, with spin. That is revPBE, a GGA functional, with the D3(BJ) correction for dispersion forces. DFT starts from a learned potential's guess (PET-MAD or PET-OMat) where that lies near the starting structure, and from the starting structure too where the guess goes far. A few collinear magnetic orders are tried wherever a moment survives, and the relaxation keeps the starting symmetry unless such an order lowers it. All this is at 0 K, for perfectly ordered crystals, without zero-point energy, spin–orbit coupling or a Hubbard U."}, "structure": {"cell": {"a": 10.803, "b": 17.511, "c": 14.186}, "sites": [["Ag", "8e", 0.2422, 0.1325, 0.241], ["Ag", "8e", 0.2492, 0.1286, 0.0154], ["V", "8e", 0.2327, 0.605, 0.2376], ["V", "8e", 0.2373, 0.6114, 0.9933], ["I", "8e", 0.0008, 0.5096, 0.3775], ["I", "8e", 0.0097, 0.2185, 0.6253], ["I", "8e", 0.0163, 0.7077, 0.6239], ["I", "8e", 0.0352, 0.0178, 0.3753], ["O", "8e", 0.0667, 0.1187, 0.6238], ["O", "8e", 0.066, 0.1047, 0.1217], ["O", "8e", 0.1039, 0.134, 0.879], ["O", "8e", 0.0935, 0.115, 0.3829], ["O", "8e", 0.107, 0.2472, 0.7278], ["O", "8e", 0.1078, 0.6637, 0.724], ["O", "8e", 0.1089, 0.2495, 0.0267], ["O", "8e", 0.1136, 0.5241, 0.2748], ["O", "8e", 0.119, 0.5173, 0.4736], ["O", "8e", 0.1162, 0.6689, 0.5267], ["O", "8e", 0.1297, 0.6719, 0.0227], ["O", "8e", 0.1291, 0.5192, 0.9796], ["O", "8e", 0.1361, 0.5094, 0.7751], ["O", "8e", 0.138, 0.6749, 0.2238], ["O", "8e", 0.2435, 0.6256, 0.8745], ["O", "8e", 0.2486, 0.5666, 0.126]], "relaxed_in": "revPBE+D3", "starting_structure": "a measured one from the Crystallography Open Database", "before_relaxation": {"space_group": "Pccn", "cell": {"a": 10.709, "b": 17.599, "c": 14.286}, "sites": [["Ag", "8e", 0.2408, 0.135, 0.2419], ["Ag", "8e", 0.2472, 0.1305, 0.0127], ["V", "8e", 0.2363, 0.605, 0.2347], ["V", "8e", 0.2375, 0.6113, 0.9906], ["I", "8e", 0.0036, 0.5125, 0.3763], ["I", "8e", 0.014, 0.217, 0.6242], ["I", "8e", 0.0176, 0.7065, 0.6231], ["I", "8e", 0.0403, 0.0181, 0.3755], ["O", "8e", 0.0689, 0.1196, 0.6229], ["O", "8e", 0.0716, 0.1034, 0.1226], ["O", "8e", 0.1015, 0.1341, 0.8796], ["O", "8e", 0.1036, 0.1126, 0.3793], ["O", "8e", 0.107, 0.2466, 0.7253], ["O", "8e", 0.1085, 0.6657, 0.7213], ["O", "8e", 0.1101, 0.2498, 0.0274], ["O", "8e", 0.112, 0.5272, 0.2759], ["O", "8e", 0.1161, 0.5231, 0.4722], ["O", "8e", 0.1189, 0.6729, 0.5283], ["O", "8e", 0.1263, 0.6679, 0.024], ["O", "8e", 0.1288, 0.5194, 0.9771], ["O", "8e", 0.1345, 0.5142, 0.778], ["O", "8e", 0.1404, 0.674, 0.2209], ["O", "8e", 0.242, 0.6294, 0.8755], ["O", "8e", 0.2495, 0.5663, 0.1263]]}}, "values": {"volume_Å3_per_atom": 13.98, "density_g_per_cm3": 5.35, "formation_energy_eV_per_atom": -0.759, "band_gap_eV": 1.45, "least_direct_gap_eV": 1.45, "magnetic_order": "none"}, "measured": ["The calculation began from the structure of COD 7024505 (Sun et al., Dalton transactions (Cambridge, England : 2003), 2010, doi:10.1039/b917907k)."], "notes_on_the_results": {"notes": ["Relaxed AgVO₂(IO₃)₂: space group Pccn, 192 atoms in the primitive cell, 13.98 Å³ per atom, 5.35 g/cm³", "Neighbours: Ag1 has 7 O at 2.57 to 2.78 Å and 1 Ag at 3.20 Å [1 more O at 3.19 Å]. Ag2 has 8 O at 2.49 to 2.98 Å and 1 Ag at 3.20 Å. V1 has 6 O (2 at 1.61 to 1.73, 3 at 1.99 to 2.02 and 1 at 2.26 Å, the nearest two 104° apart) [VO₆ octahedron, uneven bonds, angles 79 to 104°]. V2 has 6 O (2 at 1.63 to 1.70 and 4 at 1.94 to 2.28 Å, the nearest two 101° apart) [VO₆ octahedron, uneven bonds, angles 78 to 101°]. I1, I2, I3 and I4 have 3 O at 1.82 to 1.92 Å [IO₃ trigonal pyramid]. O1, O2, O3, O4, O5 and O7 have 1 I at 1.82 to 1.86 Å and 2 Ag at 2.49 to 2.66 Å. O6, O8 and O10 have 1 I at 1.88 to 1.92 Å and 1 V at 1.94 to 2.02 Å (I–O–V 135 to 147°). O9 and O13 have 1 I at 1.85 to 1.87 Å, 1 V at 2.26 to 2.28 Å (I–O–V 127 to 138°) and 1 Ag at 2.78 to 2.98 Å. O11 and O14 have 1 V at 1.61 to 1.63 Å. O12 has 1 I at 1.91 Å, 1 V at 2.00 Å (I–O–V 131°) and 1 Ag at 2.95 Å. O15 has 2 V at 1.70 and 1.99 Å (160° apart). O16 has 2 V at 1.73 and 2.04 Å (134° apart). The shortest V–V distance is 3.47 Å.", "DFT ends in this structure both from the starting structure and from a learned potential's guess.", "Formation energy: −0.759 eV per atom, from fcc Ag (space group Fm-3m), bcc V (space group Im-3m), solid I₂ (space group Cmce) and O₂ molecules.", "Magnetism: no moments survive from a start with parallel spins.", "Band gap (revPBE+D3): 1.45 eV, direct, at Γ."]}, "run_times": {"this_calculation": ["The learned potential PET-OMat, first guess at the structure, which DFT may not use (192 atoms): 44 s on 4 vCPUs (AMD EPYC).", "revPBE+D3 single point, 2 runs (192 atoms, 4 k-points, spin-polarised): 3.7 to 4.0 min each on 16 vCPUs (Intel Xeon).", "revPBE+D3 relaxation, 4 runs (192 atoms): from 2.6 min (24 k-points, 2 steps) to 5.2 min (4 k-points, 9 steps) on 16 vCPUs, summing to 15 min.", "revPBE+D3 single point with band energies, 2 runs (192 atoms, 4 k-points, bands at 20 k-points): 3.0 to 5.1 min each on 16 vCPUs.", "s-dftd3, D3 dispersion energies at several volumes (192 atoms): 2 s on 4 vCPUs (AMD EPYC).", "Together these used 8.3 vCPU-hours."]}}